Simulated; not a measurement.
{"formula": "NaTl2InCl6", "space_group": "I4/m", "property": "refractive index and optical absorption", "method": {"name": "r²SCAN+rVV10 by independent particles, moved to HSE06's gap, without excitons, local fields, phonons or spin–orbit coupling", "program": "dft", "known_error": "In our tests on 54 crystals with direct gaps over 1.2 eV, it missed the refractive index measured below the gap by 3% on average, while Abbe numbers were about a quarter too high, and absorption near the edge was often only half the measured."}, "notes": ["If p, d or f levels of Tl form a band edge, spin–orbit coupling mixes them, which can brighten a weak or forbidden transition, though not one that parity forbids.", "The onsets rest on HSE06's gap, which is too narrow in such halides, and leave out excitons, which lower a real edge and so take back part of that error. In our tests on five, that gap lay from 1.5 eV under the measured edge of absorption to 0.3 above it.", "In our tests on five halides of Tl or Pb, HSE06's gap with the coupling was 0.4 to 1.0 eV narrower than the measured one.", "The remaining notes are on the crystal's structure and ground state.", "Without spin–orbit coupling, the gap in r²SCAN+rVV10 of a halide of Tl or Pb is typically about 10% too narrow."], "structure": {"cell": {"a": 7.118, "c": 10.543}, "sites": [["Na", "2a", 0, 0, 0], ["Tl", "4d", 0, 0.5, 0.25], ["In", "2b", 0, 0, 0.5], ["Cl", "4e", 0, 0, 0.26], ["Cl", "8h", 0.1982, 0.319, 0]], "relaxed_in": "r²SCAN+rVV10", "starting_structure": "a calculated one from the Open Quantum Materials Database"}, "values": {"refractive_index_at_long_wavelengths": 1.89, "electronic_permittivity": 3.57, "refractive_index_at_589_nm": 1.93, "refractive_index_at_589_nm_by_polarisation": {"across c": 1.92, "along c": 1.95}, "birefringence_at_long_wavelengths": 0.027, "birefringence_at_589_nm": 0.029, "abbe_number": 29, "onset_of_direct_absorption_at_1_per_μm_eV": 4.96, "onset_above_band_gap_eV": 0.47, "onset_of_direct_absorption_at_10_per_μm_eV": 5.53, "direct_absorption_at_589_nm_per_μm": 0, "efficiency_of_an_ideal_solar_cell_0.5_μm_thick_by_direct_absorption_percent": 0.0}, "ground_state": {"method": "r²SCAN+rVV10", "program": "dft", "energy_above_hull_meV_per_atom": 5, "magnetic_order": "none"}, "notes_on_the_results": {"notes": ["Every transition is moved up by 0.70 eV, which makes the least direct gap 4.85 eV, as in HSE06. The band gap in HSE06 is 4.49 eV, and without phonons nothing is absorbed between the two.", "The transition across r²SCAN+rVV10's least direct gap, at Γ, is forbidden or nearly so: its Kane energy 2|p|²/m is under 0.01 eV. The first transition at that point whose mean Kane energy is 1 eV or more lies 0.32 eV higher.", "The polarisations' onsets lie close together: their spread, from where one reaches 1 per μm to where all do, is 0.02 eV.", "Up to 12 eV, the mean ε₂, smoothed by 0.1 eV, has peaks of 6.0 at 7.1 eV, 7.5 at 7.8 eV and 3.6 at 9.6 eV.", "The remaining notes are on the crystal's structure and ground state.", "The crystal lies 5 meV per atom above another structure of this formula, one from Alexandria in space group P2_1/c."]}, "run_times": {"this_property": ["HSE06 single point with band energies (10 atoms, 3×3×3 k-mesh, bands at 6 k-points): 18 s on 16 vCPUs (Intel Xeon).", "r²SCAN+rVV10 single point with independent-particle optics (10 atoms, 4×4×4 k-mesh, 94 bands, k·p interpolation between the k-points): 54 s on 4 vCPUs (Intel Xeon).", "r²SCAN+rVV10 single point with independent-particle optics (10 atoms, 4×4×4 k-mesh, 1 k-point for the optics, 25 empty bands): 21 s on 4 vCPUs (Intel Xeon).", "Together these used 9.8 vCPU-minutes."]}}